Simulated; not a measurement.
{"formula": "MnPt2", "space_group": "I4_1/amd", "property": "phonon spectrum", "method": {"name": "harmonic phonons by finite displacements in r²SCAN", "program": "The DFT code for the forces and phonopy 4.13 for the interpolation, with our own scripts for the force constants and sums", "known_error": "In our tests on crystals that r²SCAN makes magnetic metals, the highest optical frequency at Γ, without any longitudinal shift, was typically 4% from the measured one and at worst 19% (12 crystals), but it gave a stable ferromagnet (hcp Co) a large imaginary mode in two programs."}, "notes": ["The force constants are from frozen waves at 10 distinct wavevectors, on a superlattice that is at least 11 Å across.", "The k-mesh stands for a supercell 44 Å across, and not the 48 or more that we aim at in a metal, to keep within our limits on one calculation's memory and time.", "The electrons are smeared by 0.15 eV, which weakens any anomaly that comes from the Fermi surface.", "The sums over the modes are given whether or not the crystal survives to each temperature, and leave out anharmonicity, thermal expansion, the electrons' part and the spins' part.", "The k-points can move a metal's low modes far: in our tests a denser mesh raised one by half in one metal, and made a large imaginary one real in another.", "An instability that the Fermi surface causes between the calculated wavevectors could be missed, as could a weak one to a uniform strain.", "The Debye temperature is that of a Debye spectrum with the same mean frequency, and can lie far from the usual one, which rests on the sound waves.", "The dispersion's lines are in the reciprocal axes of the conventional cell, and run from Γ up to the wave that doubles the primitive cell.", "Wavevectors q are in the reciprocal axes of the conventional cell.", "The values leave out spin–orbit coupling.", "The remaining notes are on the crystal's structure and ground state.", "r²SCAN can give a metal moments that are too large, or that the real one lacks, and can choose the wrong order.", "r²SCAN's large moments on Mn made several metals' volumes over 5% too large in our tests."], "structure": {"origin_choice": 2, "cell": {"a": 3.897, "c": 23.581}, "sites": [["Mn", "8e", 0, 0.25, 0.2933], ["Pt", "8e", 0, 0.25, 0.1235], ["Pt", "8e", 0, 0.25, 0.7901]], "relaxed_in": "r²SCAN", "starting_structure": "a calculated one from the Alexandria database"}, "values": {"has_imaginary_modes": false, "highest_frequency_cm-1": 227, "optical_frequencies_at_gamma_cm-1": [60, 60, 72, 72, 96, 96, 96, 104, 104, 110, 116, 121, 139, 139, 143, 158, 158, 160, 161, 164, 164, 180, 180, 185, 190, 195, 195, 205, 205, 206, 206, 217, 227], "frequencies_at_zone_boundary_cm-1": {"q = (0, 0, 1)": [33, 33, 39, 39, 57, 57, 83, 83, 92, 92, 104, 104, 116, 116, 136, 136, 139, 139, 157, 157, 160, 160, 165, 165, 180, 180, 188, 188, 196, 196, 202, 202, 207, 207, 222, 222], "q = (1/2, 0, 1/2)": [78, 80, 80, 81, 86, 90, 91, 99, 103, 111, 112, 112, 113, 115, 124, 126, 132, 142, 148, 150, 164, 165, 169, 176, 176, 182, 184, 188, 201, 201, 202, 208, 210, 216, 218, 226], "q = (1/2, 1/2, 0)": [80, 80, 82, 82, 83, 83, 95, 95, 96, 96, 104, 104, 110, 110, 111, 111, 126, 126, 131, 131, 135, 135, 174, 174, 186, 186, 193, 193, 212, 212, 216, 216, 216, 216, 217, 217]}, "dispersion_cm-1": {"(ζ, 0, 0)": {"ζ = 0": [0, 0, 0, 60, 60, 72, 72, 96, 96, 96, 104, 104, 110, 116, 121, 139, 139, 143, 158, 158, 160, 161, 164, 164, 180, 180, 185, 190, 195, 195, 205, 205, 206, 206, 217, 227], "ζ = 1/2": [78, 80, 81, 81, 86, 90, 93, 95, 106, 111, 111, 112, 113, 114, 126, 127, 129, 143, 148, 149, 164, 165, 169, 176, 176, 182, 184, 188, 201, 201, 202, 209, 209, 217, 218, 226], "ζ = 1": [33, 33, 39, 39, 57, 57, 83, 83, 92, 92, 104, 104, 116, 116, 136, 136, 139, 139, 157, 157, 160, 160, 165, 165, 180, 180, 188, 188, 196, 196, 202, 202, 207, 207, 222, 222]}, "(ζ, ζ, 0)": {"ζ = 0": [0, 0, 0, 60, 60, 72, 72, 96, 96, 96, 104, 104, 110, 116, 121, 139, 139, 143, 158, 158, 160, 161, 164, 164, 180, 180, 185, 190, 195, 195, 205, 205, 206, 206, 217, 227], "ζ = 1/4": [55, 65, 68, 76, 77, 79, 93, 95, 98, 100, 111, 115, 118, 122, 123, 125, 138, 140, 141, 143, 150, 153, 170, 177, 178, 182, 191, 191, 206, 207, 208, 209, 212, 214, 216, 218], "ζ = 1/2": [80, 80, 82, 82, 83, 83, 95, 95, 96, 96, 104, 104, 110, 110, 111, 111, 126, 126, 131, 131, 135, 135, 174, 174, 186, 186, 193, 193, 212, 212, 216, 216, 216, 216, 217, 217]}, "(0, 0, ζ)": {"ζ = 0": [0, 0, 0, 60, 60, 72, 72, 96, 96, 96, 104, 104, 110, 116, 121, 139, 139, 143, 158, 158, 160, 161, 164, 164, 180, 180, 185, 190, 195, 195, 205, 205, 206, 206, 217, 227], "ζ = 1/2": [18, 18, 29, 51, 51, 78, 78, 81, 94, 94, 104, 104, 115, 116, 126, 139, 139, 142, 157, 157, 159, 161, 165, 165, 180, 180, 186, 189, 196, 196, 203, 203, 207, 207, 219, 225], "ζ = 1": [33, 33, 39, 39, 57, 57, 83, 83, 92, 92, 104, 104, 116, 116, 136, 136, 139, 139, 157, 157, 160, 160, 165, 165, 180, 180, 188, 188, 196, 196, 202, 202, 207, 207, 222, 222]}}, "density_of_states": {"bin_width_cm-1": 20, "percent_of_modes": [0, 1, 2, 8, 14, 14, 11, 10, 8, 11, 19, 2]}, "mean_frequency_cm-1": 143, "mean_frequency_by_element_cm-1": {"Mn": 189, "Pt": 120}, "debye_temperature_of_the_mean_frequency_K": 275, "widest_gap_cm-1": 0, "zero_point_energy_meV_per_atom": 26.7, "vibrational_free_energy_meV_per_atom": {"50 K": 26, "100 K": 22, "200 K": 0, "298 K": -32, "600 K": -176, "1000 K": -426}, "vibrational_entropy_J_per_K_mol_atoms": {"50 K": 3.9, "100 K": 13.0, "200 K": 27.2, "298 K": 36.5, "600 K": 53.5, "1000 K": 66.2}, "isochoric_heat_capacity_J_per_K_mol_atoms": {"50 K": 8.5, "100 K": 17.5, "200 K": 22.7, "298 K": 23.9, "600 K": 24.7, "1000 K": 24.8}, "isochoric_specific_heat_at_298_K_J_per_g_K": 0.161, "mean_on_site_force_constant_N_per_m": {"Mn": 120, "Pt": 185}, "rms_displacement_along_one_axis_at_298_K_Å": {"Mn": 0.072, "Pt": 0.064}, "rms_displacement_along_one_axis_at_0_K_Å": {"Mn": 0.042, "Pt": 0.029}, "rms_displacement_by_axis_at_298_K_Å": {"Mn": {"c": 0.071, "perpendicular to c": 0.072}, "Pt": {"c": 0.062, "perpendicular to c": 0.064}}}, "ground_state": {"method": "r²SCAN", "program": "dft", "energy_above_hull_meV_per_atom": 1, "magnetic_order": "antiferromagnetic"}, "notes_on_the_results": {"notes": ["The zone's boundary is listed only where a wave doubles the cell. The softest mode there has 90% of its kinetic energy on Pt and 10% on Mn, and moves the atoms mostly perpendicular to c. Pt moves furthest.", "The spectrum has no gap wider than 6 cm⁻¹.", "The forces are those of its calculated antiferromagnetic order at 0 K."]}, "run_times": {"this_property": ["r²SCAN single point, 61 runs (spin-polarised): from 30 s (12 atoms, 512 k-points) to 16 min (48 atoms, 128 k-points) on 16 vCPUs (Intel Xeon), summing to 6.5 h.", "phonopy, phonon spectrum and thermal properties from given force constants (12 atoms): 3 s on 4 vCPUs (Intel Xeon).", "phonopy, phonon density of states from given force constants (12 atoms): 2 s on 4 vCPUs (Intel Xeon).", "phonopy, phonon dispersion from given force constants (12 atoms): 2 s on 4 vCPUs (Intel Xeon).", "Together these used 105 vCPU-hours."]}}